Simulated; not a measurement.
{"formula": "Rb2AsCl5", "space_group": "I4mm", "property": "band gap", "method": {"name": "HSE06, without phonons or spin–orbit coupling, but for the values that name the coupling", "program": "dft"}, "notes": ["Coordinates of k are in the reciprocal axes of the conventional cell."], "values": {"band_gap_eV": 4.1, "gap_type": "indirect", "valence_top_at": "zone-boundary point k = (0.5, 0.5, 0.5)", "conduction_bottom_at": "zone-boundary point k = (0.5, 0, 0.5)", "least_direct_gap_eV": 4.35, "least_direct_gap_at": "zone-boundary point k = (0.5, 0, 0.5)", "band_gap_with_spin_orbit_eV": 4.09}, "structure": {"cell": {"a": 7.386, "c": 8.772}, "sites": [["Rb", "4b", 0, 0.5, 0], ["As", "2a", 0, 0, 0.248], ["Cl", "2a", 0, 0, 0.9983], ["Cl", "8c", 0.2388, 0.2388, 0.2498]], "relaxed_in": "r²SCAN+rVV10", "starting_structure": "a calculated one from the Open Quantum Materials Database"}, "ground_state": {"method": "r²SCAN+rVV10", "program": "dft", "energy_above_hull_meV_per_atom": 23, "band_gap_eV": 3.38, "magnetic_order": "none"}, "notes_on_the_results": {"notes": ["The gap with spin–orbit coupling is HSE06's, less the 0.01 eV that the coupling takes from the gap in r²SCAN on this structure."], "on_the_method": {"known_error": "In our tests on ten ionic halides to which it gave 4 to 6 eV, HSE06 was 1.1 to 2.6 eV narrower than the measured band gap."}}, "run_times": {"this_property": ["HSE06 single point with band energies (8 atoms, 3×3×3 k-mesh, bands at 4 k-points): 13 s on 16 vCPUs (AMD EPYC).", "r²SCAN single point, 2 runs (8 atoms): 9 s (45 k-points) and 18 s (192 k-points) on 4 vCPUs (Intel Xeon).", "r²SCAN single point with band energies, 2 runs (8 atoms, 45 k-points): 10 s (bands at 18 k-points) and 20 s (bands at 35 k-points) on 4 vCPUs (Intel Xeon).", "r²SCAN+SOC single point with band energies (8 atoms, 45 k-points, with a search for the band edges over many further k-points): 30 s on 16 vCPUs (Intel Xeon).", "Together these used 15 vCPU-minutes.", "Of these, the runs added for a study of the band edges with spin–orbit coupling (methods run: r²SCAN, r²SCAN+SOC) used 12 vCPU-minutes.", "A calculation may also rest on runs that weren't added for it."]}}